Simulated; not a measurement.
{"formula": "BaLaAgSe3", "space_group": "Cmcm", "property": "Seebeck coefficient against doping and temperature", "of": {"carriers": "electrons"}, "method": {"name": "Boltzmann equation at a constant relaxation time, on HSE06's bands with spin–orbit coupling, as our own script fitted them to its levels and r²SCAN's", "program": "The DFT code and BoltzTraP2 26.3.1", "known_error": "In our only tests with gaps over 1 eV in r²SCAN, on three oxides and TiCoSb, whose gaps reach 2.2 eV, it fell short of all 14 measured coefficients, typically by a third. Our checks add no k-points between the lines that a note describes, so a value can occasionally be off by several times what they show, above all where many bands cross near an edge, as in a supercell."}, "notes": ["Each mass is that of one parabolic band with as many electrons and the same conductivity or Seebeck coefficient.", "The values without an axis are for grains of all orientations side by side.", "While one sign of carrier conducts, the coefficient depends on how the relaxation time changes with energy, and not on its length. The second set of values has scattering in proportion to the density of states, which in doped crystals missed measurements by more, nearly always falling short, and sometimes had the wrong sign.", "The highest power factor is sought among the dopings of 10¹⁷ to 10²¹ per cm³ that give the coefficient the carriers' own sign, and leave the Fermi level within 0.5 eV of the gap.", "Doping only moves the Fermi level in the static crystal's bands, which is crude at 10²¹ per cm³. Phonon drag and polarons are left out, and whether the crystal can be so doped or so heated isn't calculated.", "The remaining notes are on the crystal's structure and ground state.", "r²SCAN+rVV10 puts Cu's and Ag's filled d levels too high, so such a compound's gap is typically 0.6 to 1.1 eV too narrow, and can close."], "values": {"net_doping_per_cm3": [1e+18, 1e+19, 1e+20, 1e+21], "seebeck_coefficient_microvolt_per_K": {"300 K": [-451, -256, -92, -24], "600 K": [-540, -343, -160, -47], "900 K": [-595, -398, -208, -68]}, "seebeck_coefficient_with_scattering_by_density_of_states_microvolt_per_K": {"300 K": [-410, -217, -61, -7], "600 K": [-491, -295, -116, -18], "900 K": [-541, -344, -156, -32]}, "seebeck_coefficient_by_axis_microvolt_per_K": {"a": {"300 K": [-453, -258, -94, -27], "600 K": [-543, -346, -164, -54], "900 K": [-600, -402, -214, -77]}, "b": {"300 K": [-452, -257, -93, -19], "600 K": [-540, -344, -160, -36], "900 K": [-592, -395, -205, -52]}, "c": {"300 K": [-445, -250, -87, -23], "600 K": [-532, -335, -153, -42], "900 K": [-586, -388, -200, -59]}}, "conductivity_over_relaxation_time_1e18_per_ohm_m_s": {"300 K": [0.042, 0.42, 4.1, 34], "600 K": [0.041, 0.41, 4.0, 33], "900 K": [0.04, 0.4, 3.9, 32]}, "conductivity_over_relaxation_time_by_axis_1e18_per_ohm_m_s": {"a": {"300 K": [0.065, 0.65, 6.5, 58], "600 K": [0.065, 0.65, 6.4, 58], "900 K": [0.063, 0.63, 6.3, 57]}, "b": {"300 K": [0.033, 0.33, 3.3, 25], "600 K": [0.032, 0.32, 3.2, 24], "900 K": [0.031, 0.31, 3.0, 23]}, "c": {"300 K": [0.029, 0.29, 2.6, 19], "600 K": [0.027, 0.26, 2.5, 18], "900 K": [0.025, 0.24, 2.3, 17]}}, "fermi_level_above_the_conduction_band_bottom_eV": {"300 K": [-0.07, -0.01, 0.1, 0.44], "600 K": [-0.2, -0.07, 0.08, 0.44], "900 K": [-0.34, -0.16, 0.04, 0.42]}, "conductivity_mass_in_electron_masses": {"300 K": [0.67, 0.67, 0.68, 0.83], "600 K": [0.69, 0.69, 0.7, 0.85], "900 K": [0.71, 0.71, 0.73, 0.87]}, "seebeck_mass_in_electron_masses": {"300 K": [0.72, 0.71, 0.71, 0.81], "600 K": [0.72, 0.72, 0.73, 0.8], "900 K": [0.73, 0.73, 0.74, 0.78]}, "highest_power_factor_over_relaxation_time_1e10_W_per_m_K2_s": {"300 K": 3.8, "600 K": 11, "900 K": 19}, "doping_at_that_power_factor_per_cm3": {"300 K": 5e+19, "600 K": 2e+20, "900 K": 3e+20}, "seebeck_coefficient_at_that_power_factor_microvolt_per_K": {"300 K": -136, "600 K": -130, "900 K": -133}, "gap_of_these_bands_eV": 2.15}, "structure": {"cell": {"a": 4.375, "b": 14.167, "c": 11.079}, "sites": [["Ag", "4c", 0, 0.4714, 0.25], ["Ba", "4c", 0, 0.7497, 0.25], ["La", "4a", 0, 0, 0], ["Se", "4c", 0, 0.0813, 0.25], ["Se", "8f", 0, 0.3591, 0.0605]], "relaxed_in": "r²SCAN+rVV10", "starting_structure": "a calculated one from the Alexandria database"}, "ground_state": {"method": "r²SCAN+rVV10", "program": "dft", "energy_above_hull_meV_per_atom": 0, "magnetic_order": "none"}, "notes_on_the_results": {"notes": ["The bands are r²SCAN's, corrected by a fit to HSE06's own levels at 36 k-points. Near the edges the fit misses a point that is left out of it by about 5 meV, on average.", "The bands have a gap of 2.15 eV, against a gap of 1.81 eV in r²SCAN with spin–orbit coupling. HSE06 places f bands only roughly, so these results would be unreliable if the narrow f bands of La lay near a band edge, which this calculation doesn't tell.", "Within 0.3 eV of their bottom, the conduction bands have minima at the zone-boundary point k = (0, 1, 0) (one valley). Here k is in the reciprocal axes of the conventional cell. Valleys with a barrier of under 15 meV between them count as one. Where two bands cross, the interpolation can make the crossing look like a valley.", "The sums count the calculated bands' states within 1.2 eV of the band edges, with BoltzTraP2's limit on the Fermi function's argument (fd._FD_XMAX) set to 60. For the second set, our script finds the mean squared velocity at each energy in bins of 0.005 meV, on up to eight randomly shifted k-meshes.", "BoltzTraP2 interpolated the bands from 522 k-points that symmetry leaves distinct, and misses further points near the edges by about 2 meV. The crystal's lattice planes lie up to 11.1 Å apart, so each k-point near a band edge was put on a line of 16 across the zone, at right angles to those planes. As a check, the sums were repeated with lines of half as many, and with a Fourier series that is smoother from one line to the next, each time with other random shifts. That changes the given tables of Seebeck coefficients and conductivities by 3% or less, with a coefficient's size taken as at least 86 μV/K and at most 500."]}, "run_times": {"this_property": ["r²SCAN single point, 2 runs (12 atoms): 9 s (24 k-points) and 11 s (108 k-points) on 4 vCPUs (AMD EPYC).", "r²SCAN single point with band energies, 3 runs (12 atoms, 24 k-points): from 7 s (bands at 8 k-points) to 17 s (bands at 53 k-points) on 4 vCPUs (AMD EPYC), summing to 35 s.", "r²SCAN+SOC single point with band energies, 6 runs (12 atoms, 24 k-points): from 13 s (bands at 12 k-points) to 45 s (bands at 47 k-points) on 16 vCPUs, summing to 3.0 min.", "Gaussian-process model of a hybrid's correction to the bands, 3 runs: 1 s each on 4 vCPUs (Intel Xeon), summing to 3 s.", "HSE06+SOC single point with band energies, 3 runs (12 atoms, 12 k-points, light settings): from 71 s to 1.7 min (both of those: bands at 9 k-points) on 32 vCPUs (AMD EPYC), summing to 4.5 min.", "r²SCAN+SOC single point with band energies, 5 runs (12 atoms, 24 k-points): from 1.9 min to 5.5 min (both of those: bands at 80 k-points) on 16 vCPUs (Intel Xeon), summing to 16 min.", "BoltzTraP2, band interpolation and Boltzmann transport, 3 runs (12 atoms, 11 bands): from 9 s (278 irreducible k-points) to 13 s (522 irreducible k-points) on 4 vCPUs (Intel Xeon), summing to 33 s.", "BoltzTraP2, band interpolation and search for valleys (12 atoms, 11 bands, 127 irreducible k-points): 2 s on 4 vCPUs (Intel Xeon).", "Together these used 7.6 vCPU-hours."]}}